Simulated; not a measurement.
{"formula": "BaPaZnP3", "space_group": "P2_1/m", "property": "electric field gradients and quadrupole couplings", "method": {"name": "r²SCAN+rVV10", "program": "dft", "known_error": "In our tests on 74 crystals, 83 quadrupole couplings of various elements lay typically 10% from the measured ones, and within 25% four times in five, though small ones can be far off."}, "notes": ["The gradients are for atoms at rest. Vzz is the tensor's principal value of largest size. A coupling is the size of eQVzz/h, for the isotope's tabulated quadrupole moment Q (Stone, IAEA, INDC(NDS)-0833, 2021). A site's number counts its element's sites in the structure's order. The gradients are calculated with harder PAW data than usual, which can change the gradients at elements other than Pa by about a tenth.", "Spin–orbit coupling is left out, which can move the gradients at and beside Pa. In our tests it moved some heavy elements' by next to nothing, and Bi's in Bi₂Se₃ by over half.", "The remaining notes are on the crystal's structure and ground state.", "Few compounds of Pa have been made, so a missing competing phase is likelier than usual."], "caution": "The crystal's structure or ground state is in some doubt; see the notes after the results.", "structure": {"cell": {"a": 8.622, "b": 4.094, "c": 9.109, "beta": 105.5}, "sites": [["Ba", "2e", 0.1992, 0.25, 0.242], ["Pa", "2e", 0.6766, 0.25, 0.1583], ["Zn", "2e", 0.0856, 0.25, 0.5975], ["P", "2e", 0.1183, 0.25, 0.8653], ["P", "2e", 0.5398, 0.25, 0.8465], ["P", "2e", 0.793, 0.25, 0.4713]], "relaxed_in": "r²SCAN+rVV10", "starting_structure": "a calculated one from the Alexandria database"}, "values": {"sites": {"Ba": {"Vzz_1e21_V_per_m2": -3.37, "asymmetry": 0.08, "isotope": "137Ba", "quadrupole_coupling_size_MHz": 19.2, "highest_NQR_line_MHz": 9.62}, "Pa": {"Vzz_1e21_V_per_m2": 17.4, "asymmetry": 0.25, "Vzz_axis": "at 53° to its shortest bond (to P)"}, "Zn": {"Vzz_1e21_V_per_m2": 1.09, "asymmetry": 0.43, "isotope": "67Zn", "quadrupole_coupling_size_MHz": 3.21, "highest_NQR_line_MHz": 0.932}, "P1": {"Vzz_1e21_V_per_m2": 4.67, "asymmetry": 0.33}, "P2": {"Vzz_1e21_V_per_m2": 1.5, "asymmetry": 0.16}, "P3": {"Vzz_1e21_V_per_m2": -5.49, "asymmetry": 0.05}}}, "ground_state": {"method": "r²SCAN+rVV10", "program": "dft", "energy_above_hull_meV_per_atom": 29, "magnetic_order": "none"}, "notes_on_the_results": {"notes": ["The remaining notes are on the crystal's structure and ground state.", "At its size, the gap in r²SCAN+rVV10 is typically 20 to 40% too narrow, by our tests, and can be under half the real one."]}, "run_times": {"this_property": ["r²SCAN+rVV10 single point with electric field gradients (12 atoms, 120 k-points, 800 eV cutoff): 94 s on 16 vCPUs (Intel Xeon)."]}}